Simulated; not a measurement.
{"formula": "SrNiCu2", "space_group": "R3m", "property": "relaxed structure and formation energy", "method": {"name": "r²SCAN", "program": "dft", "known_error": "On alloys and other crystals with few anions or none in our tests, it missed measured formation enthalpies by 0.05 eV per atom and volumes by 1.5% on average. Its competing phases and elements may have used any of our builds. Put on one zero, their energies agreed within 0.13 meV per atom in nine of ten, but about one magnetic run in fifty ended in another state."}, "notes": ["A learned potential took the relaxation's first steps, and DFT finished it. No distortion of lower symmetry was looked for, except any that an order of spins or orbitals brings, so the crystal may be unstable against one.", "The hull is built from a list of measured and predicted phases of these elements, in the same method. Most of those were relaxed by a learned potential and then loosely by DFT, which in a few left the potential's cell as it was.", "In our tests the cohesive energies of 22 transition metals missed by 0.4 eV per atom on average, and a compound carries its elements' errors in proportion.", "The states at the Fermi level are averaged over about 0.1 eV.", "A label such as Cu1 counts that element's sites, in the structure's order.", "The formation energy is relative to fcc Sr (ferromagnetic in r²SCAN, unlike the real metal; the moments lower that metal by about 8 meV per Sr atom), ferromagnetic fcc Ni and fcc Cu.", "Our list of phases has no other structure of this formula, so none was compared."], "structure": {"cell": {"a": 4.132, "c": 15.466}, "sites": [["Sr", "3a", 0, 0, 0], ["Ni", "3a", 0, 0, 0.186], ["Cu", "3a", 0, 0, 0.5037], ["Cu", "3a", 0, 0, 0.8132]], "relaxed_in": "r²SCAN", "before_relaxation": {"source": "a calculated one from the Alexandria database", "space_group": "R3m", "cell": {"a": 4.184, "c": 15.492}, "sites": [["Sr", "3a", 0, 0, 0], ["Ni", "3a", 0, 0, 0.1882], ["Cu", "3a", 0, 0, 0.5031], ["Cu", "3a", 0, 0, 0.8113]]}}, "values": {"formation_energy_eV_per_atom": -0.04, "energy_above_hull_meV_per_atom": 13, "cohesive_energy_eV_per_atom": 3.6, "band_gap_eV": 0.0, "states_at_fermi_level_per_eV_per_atom": 0.44, "unenhanced_sommerfeld_coefficient_mJ_per_K2_per_mol_of_atoms": 1.03, "density_g_per_cm3": 5.96, "volume_Å3_per_atom": 19.06, "magnetic_order": "none", "dimensions_of_bonding": 3, "is_polar": true, "nearest_neighbours_Å": {"Ni–Cu": 2.4, "Cu–Cu": 2.41, "Sr–Ni": 2.88}, "neighbours": {"Sr": "4 Ni (1 at 2.88 and 3 at 3.30 Å) and 10 Cu (1 at 2.89 and 9 at 3.29 to 3.55 Å)", "Ni": "6 Cu (3 at 2.40 and 3 at 2.46 Å) and 4 Sr (1 at 2.88 and 3 at 3.30 Å)", "Cu1": "3 Ni at 2.40 Å, 3 Cu at 2.41 Å and 6 Sr (3 at 3.47 and 3 at 3.55 Å) [distorted icosahedron]", "Cu2": "3 Cu at 2.41 Å, 3 Ni at 2.46 Å and 4 Sr (1 at 2.89 and 3 at 3.29 Å)"}, "lowest_mixture_of_other_formulas": [{"formula": "Sr2Ni3", "space_group": "P-3m1", "share_of_atoms": 0.379, "formation_energy_eV_per_atom": -0.048, "structure_is_from": "OQMD"}, {"formula": "SrNiCu12", "space_group": "Fm-3c", "share_of_atoms": 0.318, "formation_energy_eV_per_atom": -0.049, "structure_is_by_analogy": true}, {"formula": "SrCu3", "space_group": "R-3m", "share_of_atoms": 0.303, "formation_energy_eV_per_atom": -0.062, "structure_is_from": "OQMD"}], "energy_above_that_mixture_meV_per_atom": 13}, "notes_on_the_results": {"notes": ["The relaxed crystal is itself among the listed phases, one from Alexandria.", "No lower state came from starting with parallel or opposed spins."]}, "run_times": {"relaxation_and_ground_state": ["The learned potential PET-OMat, first guess at the structure, which DFT may not use (4 atoms): 9 s on 4 vCPUs (AMD EPYC).", "r²SCAN single point, 7 runs: from 7 s (4 atoms, 500 k-points, light settings) to 26 s (8 atoms, 392 k-points, spin-polarised, light settings) on 4 vCPUs (AMD EPYC), summing to 84 s.", "r²SCAN single point, 2 runs (8 atoms, spin-polarised, light settings): 20 s (250 k-points) and 21 s (392 k-points) on 16 vCPUs (AMD EPYC).", "r²SCAN relaxation (4 atoms, 675 k-points, 5 steps): 14 s on 4 vCPUs (AMD EPYC).", "r²SCAN relaxation (4 atoms, 3,125 k-points, 4 steps): 16 s on 16 vCPUs (AMD EPYC).", "r²SCAN single point with band energies (4 atoms, 675 k-points, bands at 264 k-points): 18 s on 4 vCPUs (AMD EPYC).", "Together these used 24 vCPU-minutes."]}}